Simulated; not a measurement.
{"formula": "BiNi2FeO6", "space_group": "R3", "property": "magnetic ground state among collinear orders", "method": {"name": "r²SCAN+U (U = 2.4 eV on Ni and 2.5 eV on Fe)", "program": "dft", "known_error": "On oxides and halides with a U in our tests, it told rightly whether a magnet has a net moment or is an antiferromagnet in 158 of 184, missed measured ordered moments by 0.3 μB on average, and gave an order to 10 of 11 that really have none. Its competing phases and elements may have used one too. Put on one zero, their energies agreed within 0.13 meV per atom in nine of ten, but about one magnetic run in fifty ended in another state."}, "notes": ["The moments are spins alone, and a site's is that within a sphere whose radius is about 0.4 of its atom's shortest bond.", "A label such as Ni1 counts that element's sites, in the structure's order.", "The values with spin–orbit coupling rest on a further run, with no atom moved and the spins started along c. All the others leave it out.", "In our tests on oxides, the gap in r²SCAN with a U missed measured ones by 0.5 eV on average, and was about as often too wide as too narrow."], "caution": "Some of these results are doubtful; see the notes after them.", "values": {"magnetic_order": "ferrimagnetic", "kind_of_order_is_decided_in_this_method": true, "net_moment_μB_per_formula_unit": 5.0, "magnetisation_T": 0.53, "site_moments_μB": {"Ni1": 1.68, "Ni2": -1.65, "Fe": 3.96, "O1": 0.13, "O2": 0.07}, "with_spin_orbit": {"sizes_of_spin_moments_μB": {"Ni": 1.66, "Fe": 3.96}, "net_spin_moment_μB_per_formula_unit": 5.0}, "without_it_on_the_same_k_points": {"sizes_of_spin_moments_μB": {"Ni": 1.67, "Fe": 3.96}, "net_spin_moment_μB_per_formula_unit": 5.0}, "list_of_orders": [{"order": "the ground state's order (spins opposed in all of the Fe–Ni2 pairs at 2.91 Å, none of the Fe–Ni1 pairs at 3.07 Å, all of the Fe–Ni2 pairs at 3.49 Å and all of the Ni1–Ni2 pairs at 3.81 Å)", "energy_meV_per_magnetic_atom": -33}, {"order": "spins opposed in none of the Fe–Ni2 pairs at 2.91 Å, all of the Fe–Ni1 pairs at 3.07 Å, all of the Fe–Ni2 pairs at 3.49 Å and half of the Ni1–Ni2 pairs at 3.81 Å", "energy_meV_per_magnetic_atom": -31}, {"order": "spins opposed in none of the Fe–Ni2 pairs at 2.91 Å, none of the Fe–Ni1 pairs at 3.07 Å, all of the Fe–Ni2 pairs at 3.49 Å and half of the Ni1–Ni2 pairs at 3.81 Å", "energy_meV_per_magnetic_atom": -31}, {"order": "Fe opposed to Ni (spins opposed in all of the Fe–Ni2 pairs at 2.91 Å, all of the Fe–Ni1 pairs at 3.07 Å, all of the Fe–Ni2 pairs at 3.49 Å and none of the Ni1–Ni2 pairs at 3.81 Å)", "energy_meV_per_magnetic_atom": -21}, {"order": "parallel spins", "energy_meV_per_magnetic_atom": 0}]}, "structure": {"cell": {"a": 5.206, "c": 14.03}, "sites": [["Bi", "3a", 0, 0, 0], ["Ni", "3a", 0, 0, 0.2051], ["Ni", "3a", 0, 0, 0.7048], ["Fe", "3a", 0, 0, 0.4975], ["O", "9b", 0.0031, 0.693, 0.1052], ["O", "9b", 0.043, 0.367, 0.2698]], "relaxed_in": "r²SCAN+U (U = 2.4 eV on Ni and 2.5 eV on Fe)", "starting_structure": "a calculated one from the Alexandria database"}, "ground_state": {"method": "r²SCAN+U", "program": "dft", "energy_above_hull_meV_per_atom": 26}, "notes_on_the_results": {"notes": ["By their coarse meshes of k-points, the list's energies can be several meV off.", "Spins are opposed in all of the Fe–Ni2 pairs at 2.91 Å and in none of the Fe–Ni1 pairs at 3.06 Å.", "This is the lowest state found from 17 collinear starts. The list's distances and energies, per Ni or Fe atom, are from rougher runs with fewer k-points, on the structure relaxed from parallel spins. With the two compared states relaxed and with the full k-points, this state lies 35 meV per Ni or Fe atom below parallel spins. The list leaves out further states, from −27 up.", "By our own fit to the orders' energies, the couplings compete. So a non-collinear order, which this search leaves out, may be lower."]}}